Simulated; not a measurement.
{"formula": "Zr9Co7In14", "space_group": "Fm-3m", "property": "orbital make-up of the electronic states", "method": {"name": "r²SCAN, with Löwdin's projections of the states", "program": "our DFT code", "known_error": "In our tests on 61 crystals, our DFT code and VASP agreed within 0.05 eV on a centre and 1 point on a share nine times in ten, but another choice of orbitals often changes a share by 10 to 60% of itself, and typically moves a centre by 0.1 eV, or by 0.3 for an early metal's d and 0.7 for a metal's p."}, "notes": ["Our DFT code projects the states on free atoms' orbitals, made orthogonal by Löwdin's method, and our own script averages over energy, so counts and shares are approximate.", "A shell's centre is the mean energy of the middle 80% of its filled states, over all its element's atoms, and its marks are the means around their 10% and 90% points. Its count includes its share of the bonds, so a formally empty shell has one too.", "Energies are from the Fermi level, and states are counted down to −12 eV, or −17 for Zr 4d, In 5s and In 5p. A shell may have gaps between its marks, so its centre is a mean and needn't be a level. Weight in a distant band can pull a mark far out, and the centre too.", "Densities of states are of both spins, and are converged to about 5%, except beside narrow peaks and in dips. Those at the Fermi level are averaged over about 0.1 eV, so beside a steep edge they take in its tail.", "The rest of the states lies in shells that aren't named, such as most elements' outer s, or in no orbital, as between the atoms. Most metals' empty p shells aren't projected on, so their neighbours' counts and shares take in part of that weight.", "These states are calculated without spin–orbit coupling, which would split In 5p.", "The remaining notes are on the crystal's structure and ground state.", "r²SCAN puts the magnetic metals Cr, Fe and Co too low in energy beside many of their compounds, so one that has been made can seem unstable, most of all where that element is among its competing phases.", "r²SCAN can give a metal moments that are too large, or that the real one lacks, and can choose the wrong order."], "structure": {"cell": {"a": 13.278}, "sites": [["Zr", "4a", 0, 0, 0], ["Zr", "32f", 0.3789, 0.3789, 0.3789], ["Co", "4b", 0.5, 0.5, 0.5], ["Co", "24e", 0.2776, 0, 0], ["In", "8c", 0.25, 0.25, 0.25], ["In", "48h", 0, 0.1707, 0.1707]], "relaxed_in": "r²SCAN", "starting_structure": "a calculated one from the Materials Project"}, "values": {"filled_shells": {"Zr 4d": {"electrons_per_atom": 3.1, "centre_eV": -2.24, "lower_mark_eV": -4.9, "upper_mark_eV": -0.7}, "Co 3d": {"electrons_per_atom": 7.9, "centre_eV": -1.96, "lower_mark_eV": -3.1, "upper_mark_eV": -1.0}, "In 5s": {"electrons_per_atom": 1.1, "centre_eV": -5.77, "lower_mark_eV": -8.7, "upper_mark_eV": -2.0}, "In 5p": {"electrons_per_atom": 2.2, "centre_eV": -3.13, "lower_mark_eV": -7.2, "upper_mark_eV": -0.7}}, "states_at_the_fermi_level_per_eV_per_atom": 0.26, "mean_states_per_eV_per_atom_in_ranges_from_the_fermi_level": {"−1.5 to 0 eV": 0.74, "−0.3 to 0 eV": 0.34, "0 to 0.3 eV": 0.28, "0 to 1.5 eV": 0.73}, "shares_at_the_fermi_level_percent": {"Zr 4d": 32, "In 5p": 30, "Co 3d": 28, "In 5s": 5, "the rest": 5}, "states_at_the_fermi_level_per_eV_per_atom_of_its_element": {"Zr 4d": 0.28, "Co 3d": 0.31, "In 5s": 0.026, "In 5p": 0.17}}, "ground_state": {"method": "r²SCAN", "program": "our DFT code", "energy_above_hull_meV_per_atom": 17, "magnetic_order": "ferromagnetic"}, "notes_on_the_results": {"notes": ["Within 1.5 eV of the Fermi level the density of states, per eV and atom and averaged over about 0.1 eV, is highest (1.54) at the lower end of that range. Within 1.5 eV of the Fermi level it is lowest (0.25) at +0.35 eV."]}, "run_times": {"this_property": ["Our DFT code, r²SCAN single point with density of states (30 atoms, 5×5×5 k-mesh, 9×9×9 k-mesh for the density of states, spin-polarised): 2.3 min on 16 vCPUs (AMD EPYC)."]}}